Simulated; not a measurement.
{"formula": "InGaSn", "space_group": "I4mm", "property": "electric field gradients and quadrupole couplings", "method": {"name": "r²SCAN", "program": "dft", "known_error": "In our tests on 74 crystals, 83 quadrupole couplings of various elements lay typically 10% from the measured ones, and within 25% four times in five, though small ones can be far off."}, "notes": ["The gradients are for atoms at rest. Vzz is the tensor's principal value of largest size. A coupling is the size of eQVzz/h, for the isotope's tabulated quadrupole moment Q (Stone, IAEA, INDC(NDS)-0833, 2021).", "Spin–orbit coupling is left out, which can move the gradients at and beside In and Sn. In our tests it moved some heavy elements' by next to nothing, and Bi's in Bi₂Se₃ by over half.", "The remaining notes are on the crystal's structure and ground state.", "r²SCAN puts grey tin, the reference for Sn, about 0.1 eV per atom too far below white tin, the metal (against the real difference in Mehl et al., arXiv:2010.07168). So a metal's formation energy can be about 0.1 eV too high for each Sn atom, as our fit to measured intermetallics also finds, with a wide scatter. That changes its energy above the hull only where elemental Sn is a competing phase."], "caution": "Some of these results are doubtful; see the notes after them.", "values": {"sites": {"In": {"Vzz_1e21_V_per_m2": -0.62, "asymmetry": 0.0, "isotope": "115In", "quadrupole_coupling_size_MHz": 11.5, "highest_NQR_line_MHz": 1.92}, "Ga": {"Vzz_1e21_V_per_m2": -1.97, "asymmetry": 0.0, "Vzz_axis": "along c", "isotope": "69Ga", "quadrupole_coupling_size_MHz": 8.14, "highest_NQR_line_MHz": 4.07}, "Sn": {"Vzz_1e21_V_per_m2": -3.76, "asymmetry": 0.0}}}, "structure": {"cell": {"a": 3.391, "c": 12.493}, "sites": [["In", "2a", 0, 0, 0], ["Ga", "2a", 0, 0, 0.3436], ["Sn", "2a", 0, 0, 0.6903]], "relaxed_in": "r²SCAN", "starting_structure": "a calculated one from the Alexandria database"}, "ground_state": {"method": "r²SCAN", "program": "dft", "energy_above_hull_meV_per_atom": 143, "magnetic_order": "none"}, "notes_on_the_results": {"notes": ["By Löwdin's projections, Ga's p orbital along the axis of Vzz holds 0.63 electrons, and the two across it 0.58 each on average. These counts move charge from anions to cations, so they compare only between sites with like neighbours, and to about 0.03 electron. In our tests an imbalance of under 0.2 electron followed the gradient poorly.", "At In and Sn, a coarser mesh of k-points may change the gradient by up to a quarter, or by 0.04 × 10²¹ V/m² where it is small."]}, "run_times": {"this_property": ["r²SCAN single point with electric field gradients (3 atoms, 13,824 k-points): 19 s on 16 vCPUs (AMD EPYC).", "r²SCAN single point with electric field gradients (3 atoms, 6,561 k-points): 26 s on 4 vCPUs (AMD EPYC).", "r²SCAN single point (3 atoms, 3,087 k-points): 18 s on 4 vCPUs (AMD EPYC).", "Together these used 8.0 vCPU-minutes."]}}